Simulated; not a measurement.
{"step": "Ir(Me-amd)(CO)2* → Ir(CH3NC(CH3)NCH2)(CO)2* + H*", "covered_by": "Zn*, 25 in the cell, or 15.5 a nm²", "abbreviations": {"Me-amd": "N,N'-dimethylacetamidinate, C4H9N2"}, "face": "Ir(111)", "about": "Part of a network of reactions for the thermal atomic layer deposition of Ir on itself. The slab was cut from the crystal at rev-vdW-DF2's lattice (a = 3.859 Å), and is 11.1 Å thick, with its lowest 67% of atoms held. In rev-vdW-DF2's tests of this slab with Cl, CO and an adatom, a finer k-mesh than the energies' moved an energy of adsorption by up to 0.02 eV (1.0%), a wider cell (where the site was the same) by 0.05 eV (2.3%), and more held layers by 0.06 eV (2.9%), where the percentages are of those energies' mean size.", "method": "Plane-wave PAW DFT in our DFT code. rev-vdW-DF2 made the structures and vibrations, from starts that learned potentials proposed, and r²SCAN+rVV10, optB88-vdW and RPBE are single points on those structures. optB88-vdW is close kin to rev-vdW-DF2, so their agreement shows little. RPBE has no dispersion, so it binds large fragments too weakly, to the slab and to each other. A star marks what is adsorbed. Energies are electronic, with no zero-point energy unless they say so. PET-MAD ran with D3 dispersion. The slab is Ir150, with its lowest 100 atoms held, in a cell of 1.61 nm² by 30 Å, with a dipole correction. Its k-mesh is 2×2 shifted for structures and 3×3 shifted for energies, which are extrapolated from a Gaussian smearing of 0.2 eV. Each energy had a search for lower electronic states. rev-vdW-DF2's also tested for a magnet, and the other methods have spin only where it found one. In a bond or a structure the slab's atoms are marked (s) and the layer's (l), and z is from the slab's highest atom under the layer alone. Atoms count as bonded within 1.22 times the sum of their covalent radii plus 0.1 Å, and hollows of different stacking aren't told apart. Wavenumbers are with the slab held still, so by the reduced mass the stretch of a bond to one of its atoms is too low, by up to about half where that atom is much the lighter. The layer is held still too, so the stretch of a heavy atom's bond to one of its light atoms can be several times too low. The layer serves as the surface. Its atoms stay near their places in the lowest arrangement found in which all touch the slab, and none of the slab's moves by over about 1.8 Å. Each energy is taken against that layer alone. Whatever the equation names is added to the whole layer. Whether such a layer would form, or last at a process's temperature, isn't tested here. Each reactant and product is at its lowest found, in a cell of its own with the whole layer.", "the_layer_alone_in_rev-vdW-DF2": {"copies_by_their_bonds": {"Zn to 3 Ir": 25}, "contacts_of_bonding_length_between_copies": {"Zn–Zn": 75}}, "search": "The learned potential PET-MAD began 18 scans and 40 guesses with the bonds half made, and refined the lowest. DFT tried 1 of its lowest paths, and a lower one may exist. Moves between sites are taken to be faster than the step.", "known_errors": ["Against 15 barriers of small molecules on Ru, Rh, Ir and NiAl, derived from measurements (three are those of functionals that match molecular beams, one of them RPBE), the mean absolute error was 0.41 eV (46% of the mean size) in rev-vdW-DF2, 0.50 (55%) in r²SCAN+rVV10, 0.35 (39%) in optB88-vdW and 0.16 (18%) in RPBE. On average rev-vdW-DF2 put the 7 from the gas 0.56 eV (77%) too low, the 5 splittings on the surface 0.29 eV (31%) too low and the 3 recombinations 0.28 eV (22%) too high. In rev-vdW-DF2, 29 differences between them of over 0.2 eV (0.87 on average) were 58% off, and 86% had the right sign. So rev-vdW-DF2 missed our pass mark (0.2 eV and 25%, with differences under 50% off and 85% right in sign). RPBE met it. Trends between faces are barely tested. No measured case had a halogen, a precursor or a large ligand, or was on Mo or a silicide.", "In all 26 whole reactions that were checked against tabulated enthalpies (of metal halides, carbonyls and RuO₄), all four methods put the way from the gaseous precursor to the film too far uphill, by a mean 1.6 to 1.9 eV a molecule (47% to 57% of the mean size). Their spread doesn't show this error, and how it's shared among the steps is unknown.", "That check is of clean faces. Among spectators only two values were checked, water's binding among O on Ru and CO's barrier to burning among O on Rh (with 0.44 of a layer, against the measured 0.5), and the mean absolute error was 0.18 eV (20% of the mean size) in rev-vdW-DF2, 0.33 (37%) in r²SCAN+rVV10, 0.18 (21%) in optB88-vdW and 0.27 (30%) in RPBE. These are too few for a pass.", "A lower arrangement may exist. A fragment that is no step's reactant has seldom had such a start.", "Of 161 random states and tops on covered faces, a search twice as long from another seed found one lower by over 0.1 eV for 29 (18%), by 1.12 eV at most, and only a higher one for 25. It found one for 1 of the 2 that had none.", "In 14 random cases with no spin in the narrower cells, VASP's r²SCAN+rVV10 gave the saddles' heights over their two ends within 0.008 eV of this program's on average (1.0% of their mean size), and 0.04 eV at worst."], "outcome": "The top is a saddle that was converged on DFT's forces, with a negative curvature along its mode. DFT relaxations from its two sides gave the structures before and after it. Those could stop at 0.05 eV/Å, so either may be a shelf and no true minimum.", "top_above_the_reactants_eV": {"covered": {"rev-vdW-DF2": 1.61, "r²SCAN+rVV10": 1.61, "optB88-vdW": 1.62, "RPBE": 1.97, "range": "0.36 eV, 21% of their mean size (0.01 eV without RPBE)"}, "clean": {"rev-vdW-DF2": 0.47, "r²SCAN+rVV10": 0.4, "optB88-vdW": 0.52, "RPBE": 1.27}}, "top_above_the_free_molecule_eV": {"covered": {"rev-vdW-DF2": 0.31, "r²SCAN+rVV10": -0.16, "optB88-vdW": 0.2, "RPBE": 2.54, "range": "2.70 eV, 336% of their mean size (0.47 eV without RPBE)", "signs": "differ"}, "clean": {"rev-vdW-DF2": -2.92, "r²SCAN+rVV10": -3.56, "optB88-vdW": -2.84, "RPBE": -0.19}}, "rise_of_the_top_from_the_clean_face_eV": {"rev-vdW-DF2": 3.22, "r²SCAN+rVV10": 3.4, "optB88-vdW": 3.05, "RPBE": 2.72, "range": "0.68 eV, 22% of their mean size (0.35 eV without RPBE)", "signs": "agree"}, "rates": {"about": "By transition-state theory, at kT/h over the highest in free energy of the top and the two sides, with no tunnelling, diffusion or count of equivalent paths. Where two fragments meet, a constant is per site, and is to be multiplied by both coverages. The adsorbate's atoms vibrate harmonically on a rigid slab, with imaginary modes and those under 50 cm⁻¹ raised to that, which understates the entropy of what is loosely bound. They leave out the layer's own vibrations and the entropy of its arrangements. The products apart have no energy here, so no rise to them is counted.", "°C": [200, 300, 400], "forward": {"rev-vdW-DF2_zero_point_change_to_the_top_eV": -0.19, "rev-vdW-DF2_prefactor_over_the_top_at_300_°C_per_s": "1.1e+12", "log10_rate_constant_per_s": {"rev-vdW-DF2": [-3.2, -0.5, 1.4], "r²SCAN+rVV10": [-3.1, -0.4, 1.5], "optB88-vdW": [-3.3, -0.6, 1.3], "RPBE": [-6.9, -3.6, -1.2], "range": [3.8, 3.2, 2.7], "range_without_RPBE": [0.2, 0.2, 0.2]}}, "from_the_gas": {"about": "Of an ideal gas that is trapped at every collision, and then either leaves or takes this step, on 15 sites a nm².", "collisions_per_site_and_s_at_10_Pa": [4400.0, 4000.0, 3700.0], "log10_chance_per_collision": {"rev-vdW-DF2": [-9.6, -9.1, -8.8], "r²SCAN+rVV10": [-4.6, -5.0, -5.3], "optB88-vdW": [-8.5, -8.2, -8.0], "RPBE": [-33.3, -28.8, -25.5], "range": [28.7, 23.8, 20.2], "range_without_RPBE": [5.0, 4.1, 3.5]}}}, "in_rev-vdW-DF2": {"apart": {"Ir(Me-amd)(CO)2*": "Ir to 2 Zn; N to 1 Zn"}, "along_the_path": {"before": {"eV_against_the_top_on_the_structures_mesh": -1.53, "parting_C13–H14_Å": 1.1, "bonded": "Ir to 2 Zn; N to 1 Zn"}, "top": {"eV_against_the_top_on_the_structures_mesh": 0.0, "parting_C13–H14_Å": 2.57, "bonded": "Ir to 2 Zn; N to 1 Zn; C to 1 Zn; H to 1 Zn"}, "after": {"eV_against_the_top_on_the_structures_mesh": -0.31, "parting_C13–H14_Å": 3.04, "bonded": "Ir to 2 Zn; N to 1 Zn; C to 1 Zn (×2); H to 2 Zn"}}, "at_the_top": {"bonds_to_the_slab_Å": {"Ir1–Zn(l)": [2.69, 2.78], "N6–Zn(l)": [2.03], "C7–Zn(l)": [2.17], "H14–Zn(l)": [1.62]}, "own_bonds_Å": {"Ir1–N6": 2.12, "C2–N6": 1.48, "N6–C7": 1.51, "C7–C8": 1.52, "Ir1–N12": 2.08, "C7–N12": 1.44, "N12–C13": 1.29, "Ir1–C17": 1.89, "C17–O18": 1.16, "Ir1–C19": 1.88, "C19–O20": 1.16}, "bader_charge_e": -0.93, "bader_charges_e": {"Ir1": 0.54, "C2": 0.31, "N6": -1.01, "C7": 0.38, "C8": 0.02, "N12": -1.16, "C13": 0.57, "C17": 0.9, "O18": -1.11, "C19": 0.91, "O20": -1.11}, "work_function_eV": {"the_layer_alone": 4.69, "with_it": 4.29}, "wavenumbers_cm-1": "360i 31 40 56 68 77 85 97 102 142 158 183 200 245 262 272 314 328 344 365 386 427 464 489 490 501 528 559 571 619 696 734 839 842 1012 1024 1078 1101 1108 1144 1204 1348 1391 1412 1415 1427 1443 1447 1481 1549 1956 1997 2908 2916 2975 2993 3001 3013 3040 3143", "structure_Å": "Ir1 0.00 0.00 4.53; C2 2.37 -1.82 5.10; H3 2.23 -1.51 6.15; H4 3.42 -2.10 4.93; H5 1.76 -2.72 4.93; N6 1.94 -0.78 4.15; C7 2.63 0.55 4.30; C8 3.87 0.59 5.18; H9 3.63 0.38 6.24; H10 4.62 -0.14 4.83; H11 4.35 1.58 5.12; N12 1.55 1.36 4.81; C13 1.65 2.53 5.35; H14 2.30 4.22 3.53; H15 2.63 2.98 5.53; H16 0.75 3.07 5.65; C17 -0.79 -1.58 5.19; O18 -1.26 -2.54 5.65; C19 -1.46 1.02 5.12; O20 -2.26 1.68 5.63; Zn(l) 0.28 1.21 2.14; Zn(l) -1.01 -1.21 2.23; Zn(l) 1.81 -1.33 2.20; Zn(l) 3.13 1.15 2.28; Zn(l) 1.72 3.57 2.16"}}, "notes": ["In RPBE the reactant lies above the free molecule at this structure, so barriers and rates from that state mean little there."], "run_times": ["a search for a fragment's layers with the learned potential PET-MAD (179 atoms): 5,122 s on 16 vCPUs (AMD EPYC).", "anneals by molecular dynamics, and relaxations with a learned potential, and not DFT (175 atoms): 144 s on one shared H100.", "relaxations with a learned potential, and not DFT (175 atoms): 4 s on one shared H100.", "rev-vdW-DF2 relaxation of a slab in our DFT code, 2 runs (175 atoms): 151 to 372 s each on 16 vCPUs (AMD EPYC, Intel Xeon).", "a run of our DFT code that needed more memory, 3 runs (175 to 195 atoms): 319 to 385 s each on 16 vCPUs (AMD EPYC, Intel Xeon).", "rev-vdW-DF2 single point on a slab in our DFT code, with a search for lower electronic states, 3 runs (175 to 195 atoms): 1,021 to 1,450 s each on 32 vCPUs (AMD EPYC, Intel Xeon).", "a search for a fragment's poses with the learned potential PET-MAD (195 atoms): 3,213 s on 16 vCPUs (Intel Xeon).", "a search for a step's saddles with the learned potential PET-MAD (195 atoms): 2,079 s on 16 vCPUs (Intel Xeon).", "rev-vdW-DF2 search for a saddle and its ends in our DFT code, with the learned potential PET-MAD choosing the steps (195 atoms): 3,100 s on 16 vCPUs (AMD EPYC).", "r²SCAN+rVV10 single point on a slab in our DFT code, with a search for lower electronic states, 2 runs (175 to 195 atoms): 1,189 to 1,461 s each on 16 vCPUs (AMD EPYC, Intel Xeon).", "optB88-vdW single point on a slab in our DFT code, with a search for lower electronic states, 2 runs (175 to 195 atoms): 439 to 445 s each on 16 vCPUs (AMD EPYC, Intel Xeon).", "RPBE single point on a slab in our DFT code, with a search for lower electronic states, 2 runs (175 to 195 atoms): 221 to 320 s each on 16 vCPUs (AMD EPYC).", "rev-vdW-DF2 single point on a slab in our DFT code, with a search for lower electronic states (175 atoms): 119 s on 16 vCPUs (AMD EPYC).", "rev-vdW-DF2 force constants of an adsorbate by finite differences in our DFT code, 4 runs (195 atoms): 2,510 to 3,157 s each on 16 vCPUs (AMD EPYC, Intel Xeon)."]}